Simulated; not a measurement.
{"formula": "Ca2MgZn", "space_group": "Cmcm", "property": "optical response and colour of a metal", "method": {"name": "r²SCAN", "program": "dft", "known_error": "In our tests on 21 metals, its reflectance near 633 nm missed the measured one by 4 percentage points in the median, but by 19 to 28 in copper, TiN and AuAl₂, and in an earlier test by 38 in VN."}, "notes": ["The spectrum is that of independent particles, without local fields or spin–orbit coupling. The free electrons' damping isn't calculated, but taken as 0.1 eV. The transitions between bands are smeared by 0.1 eV, and their lifetimes, which would smooth peaks and dips, are left out.", "A reflectance is a flat surface's at normal incidence, and the colour is that of its mirror reflection in daylight. They and ε are means over polarisations. The film is free-standing and has that mean ε, and the sunlight is AM1.5G. The sphere is far smaller than the wavelength, and a value for a range is a mean over photon energy.", "The lowest plasmon is taken as the first energy at which ε₁ rises through zero with an ε₂ under 2, or under 5 if that zero is sharp. The strongest peak of energy loss can lie far higher. Over 8 eV ε₁ often grazes zero, so the plasmon can be many eV wide, and another zero could have counted. Its energy hasn't been tested against measurement."], "values": {"unscreened_plasma_energy_of_free_electrons_eV": 4.19, "least_unscreened_plasma_energy_over_polarisations_eV": 3.23, "polarisation_of_plasmon_and_onset": "along b", "lowest_plasmon_eV": 10.5, "interband_onset_eV": null, "reflectance_percent": {"450 nm": 64, "550 nm": 69, "633 nm": 73, "650 nm": 74}, "permittivity_at_633_nm": {"ε1": -10, "ε2": 7.1}, "interband_ε2": {"0.5 eV": 77, "0.75 eV": 37, "1 eV": 29, "1.25 eV": 20, "1.5 eV": 11, "2 eV": 6.8, "3 eV": 3.7, "5 eV": 3.6}, "plasmonic_quality_−ε1/ε2_at_633_nm": 1.5, "colour_CIELAB": {"L*": 87, "a*": 0, "b*": 4, "C*": 4}, "sunlight_absorbed_by_an_opaque_piece_percent": 25, "daylight_through_a_10_nm_film_percent": 46, "width_of_hyperbolic_range_eV": 0.0, "absorption_of_a_small_sphere_in_water_um2_per_um3": {"400 to 700 nm": 40, "700 to 1350 nm": 3.9}, "mean_interband_ε2_from_800_to_2500_nm": 30}, "structure": {"cell": {"a": 9.544, "b": 7.869, "c": 5.95}, "sites": [["Ca", "8g", 0.1814, 0.3569, 0.25], ["Mg", "4a", 0, 0, 0], ["Zn", "4c", 0, 0.6966, 0.25]], "relaxed_in": "r²SCAN", "starting_structure": "a calculated one from the Alexandria database"}, "ground_state": {"method": "r²SCAN", "program": "dft", "energy_above_hull_meV_per_atom": 11, "magnetic_order": "none"}, "notes_on_the_results": {"notes": ["The free electrons' plasma energy is 4.19 eV (3.2 along a, 4.9 along b and 4.3 along c). The plasmon is given for light polarised along b, where the crystal conducts best. That polarisation's ε₁ first rises through zero at 4.33 eV, but with an ε₂ of 3.3 that is too damped to count as a plasmon. With such a loss a zero counts only if its width is under a fifth of its energy, and this one's width is 3.71 eV. The lowest zero that is sharp, or has little loss, is the plasmon at 10.50 eV.", "Up to 8 eV, the mean ε₂ of the transitions between bands has a local peak of 3.7 at 4.8 eV. For light polarised along b, the ε₂ of the transitions between bands is already over 1 at 0.3 eV, the lowest energy that is looked at, so no onset is given. A clear window, in which it stays under 1 just above the plasmon, is looked for only where the plasmon lies under 5 eV.", "At 633 nm, by axis, ε is −7.9 + 8.2i along a, −11 + 5.1i along b and −12 + 8.0i along c. Depending on the polarisation, it reflects 65% along a, 79% along b and 76% along c, a contrast of 14 points.", "Between 0.5 and 5 eV, a small sphere of it in water absorbs with its most prominent peak at 3.25 eV, where its cross-section for each volume is 113 μm² per μm³ and ε is −2.8 + 2.5i for the polarisation that absorbs most. The sphere's plasmon needs ε₁ near −3.5 and a small ε₂.", "From 4.34 eV to 4.52 eV, ε₁ is negative for one polarisation and positive for another. But to count as hyperbolic it has to be larger in size than ε₂ in both, and no such range is 0.05 eV wide. Within that stretch it comes nearest at 4.40 eV, where ε is −1.6 + 4.2i along a, 0.07 + 3.6i along b and −1.1 + 2.3i along c."]}, "run_times": {"this_property": ["r²SCAN single point with independent-particle optics (8 atoms, 288 k-points, 82 empty bands, k·p interpolation between the k-points): 71 min on 4 vCPUs (Intel Xeon)."]}}